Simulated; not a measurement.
{"material": "amorphous SiO₂/largely crystalline HfO₂ with an oxide layer of 50% La and 50% Mg", "family": "dipole layers between amorphous silica and largely crystalline hafnia", "design": {"dopant": "La", "codopant": "Mg", "share": 50}, "added_cations_1e14_per_cm2": {"La": 3.63, "Mg": 3.63}, "method": "Learned potentials made this structure. NEP89 quenched the two films, and PET-MAD relaxed them, and then, with every mass set to 25 u, melted the middle of the stack at 5000 K, held it at 3200 K for 4.5 ps, cooled it to 1400 K in 9 ps and then to 100 K, and relaxed it. r²SCAN at 500 eV (PAW, Γ point, dipole correction) then relaxed it for up to 12 steps, towards 0.12 eV/Å. Atoms tagged 0 stayed where the potentials put them, and those tagged 2 moved as one body. The undoped stacks' and crystalline oxides' values were calculated beforehand in the DFT code, with the same PAW files. A threshold shift is the vacuum step of a blank, which is the same stack with a layer of HfO₂, less this stack's.", "check_against_measurements": "This method missed its check: for six elements, differences between mean shifts were 0.32 V off, where 0.25 was allowed and predicting no change gives 0.44. That supports a large change's direction, and not its size. The other quantities are unchecked.", "limits": "There is no silicon channel, gate metal or fixed charge, and the layer was put at the interface by hand. The potentials have no explicit long-range electrostatics. PET-MAD's energies favour large dipoles more than r²SCAN's do, so it probably exaggerates differences between layers. The slab's free faces can set its gap. The melt's height is fixed by an assumed volume for each oxide, which the added thickness mostly repeats.", "note": "This is one small glass. Its step scatters from glass to glass by 0.6 to 1.2 V, depending on the layer, so only the mean of many is a prediction. A state's shares are as the DFT code divides it among the atoms, and another division would give other shares.", "zero_of_the_shifts": "The blank only adds HfO₂ to HfO₂, which should shift nothing, yet its vacuum step lies 0.26 ± 0.05 V from that of the stack with no layer, for an unknown cause. So the zero of these shifts is unsure by about that much, and those from the blank were mostly more negative than the measured ones.", "threshold_shift_of_all_cells_V": {"mean": -0.512, "standard_error": 0.077, "cells": 128, "mean_from_the_stack_with_no_layer": -0.247}, "r2SCAN": {"vacuum_step_hafnia_less_silica_eV": -0.356, "slab_gap_eV": 4.251, "highest_filled_state_shares": {"O": 0.96, "Si": 0.0, "Hf": 0.04, "La": 0.0, "Mg": 0.0}, "lowest_empty_state_shares": {"O": 0.57, "Si": 0.32, "Hf": 0.01, "La": 0.09, "Mg": 0.01}, "threshold_shift_V": -0.61, "largest_force_left_eV_per_angstrom": 0.514, "dopants": {"La": {"effective_coordination_number": 5.27, "oxygen_bond_angstrom": 2.447, "share_of_its_oxygens_on_Si": 0.48, "share_of_its_oxygens_on_Hf": 0.65}, "Mg": {"effective_coordination_number": 4.11, "oxygen_bond_angstrom": 2.032, "share_of_its_oxygens_on_Si": 0.75, "share_of_its_oxygens_on_Hf": 0.44}}, "Si_O_Si_bridges": 38, "oxygens_on_one_Si": 21, "O_O_bonds": 0}, "HSE06_on_that_structure": {"vacuum_step_hafnia_less_silica_eV": -0.432, "slab_gap_eV": 5.242}, "structure_from_the_learned_potentials": {"cell_angstrom": [10.5, 10.5, 29.0], "elements": "O Si Si Si O O O Si O O O O O O O Si O O Si Si O O Si O O Si O O Si O Si O Si O Si O O O Si O O O O O Si Si O O O Si O O O O Si O O Si O O O O O Si O Si O Si Si Si O O O O Hf O O O Hf Hf O Hf O Hf Hf O O Hf O O O O Hf O O O O Hf Hf O O O Hf O O Hf O O O O Hf O Hf Hf O O Hf Hf Hf O O O O O O O O O Hf O O Hf Hf Hf Hf O O O O Hf O O O O La O O O La La Mg Mg Mg O Mg La O O O O O O", "tags": "000101011001010100111011011100010111100000010000100101010111101011000101121212111112222212121112122222221121222112121211212212111121221211222111111111111111111111", "positions_angstrom": [[7.743, 0.365, 5.685], [9.655, 6.299, 8.304], [7.18, 1.645, 6.56], [9.798, 8.341, 10.484], [1.966, 5.513, 5.887], [2.709, 3.966, 9.844], [10.245, 7.582, 7.519], [2.091, 9.159, 10.432], [1.503, 0.109, 11.02], [6.762, 8.245, 5.49], [7.498, 1.3, 8.138], [9.868, 9.802, 9.711], [8.402, 5.485, 7.653], [6.048, 8.55, 12.024], [0.429, 5.288, 8.225], [9.727, 0.827, 16.074], [3.124, 0.401, 6.911], [3.268, 7.054, 7.649], [2.329, 8.608, 15.908], [2.711, 4.418, 11.404], [6.074, 3.645, 10.448], [9.973, 4.476, 5.933], [5.634, 5.124, 10.938], [6.804, 5.677, 11.857], [5.882, 6.712, 7.478], [3.997, 6.798, 14.516], [8.648, 8.521, 11.681], [7.155, 10.245, 10.265], [1.796, 0.036, 7.781], [5.55, 1.588, 6.36], [4.544, 6.226, 8.236], [1.022, 5.778, 17.342], [3.195, 3.532, 8.328], [9.296, 6.987, 9.731], [9.314, 4.552, 14.151], [9.014, 9.848, 16.214], [9.427, 6.136, 13.736], [1.057, 1.199, 8.676], [6.973, 10.341, 8.687], [4.412, 6.795, 5.351], [4.245, 4.676, 7.854], [9.366, 8.758, 5.499], [4.045, 2.17, 8.436], [1.567, 5.388, 11.9], [7.913, 9.271, 6.08], [8.308, 4.665, 6.256], [7.144, 5.593, 5.452], [2.264, 9.379, 8.827], [4.266, 4.865, 11.938], [2.872, 6.86, 6.072], [5.365, 10.351, 8.329], [4.959, 6.163, 9.818], [7.734, 9.245, 7.728], [3.535, 8.66, 10.902], [6.051, 6.814, 5.866], [9.937, 1.728, 10.897], [7.751, 3.126, 6.23], [7.337, 9.553, 11.744], [3.028, 5.426, 14.548], [3.658, 7.721, 13.217], [8.597, 1.881, 15.635], [1.903, 3.441, 7.316], [0.875, 8.129, 10.897], [0.908, 4.65, 6.793], [2.697, 3.102, 12.412], [4.417, 8.828, 12.268], [0.64, 10.018, 6.81], [0.274, 8.526, 6.319], [4.538, 0.976, 7.478], [0.263, 0.674, 10.034], [1.712, 7.989, 5.681], [0.308, 4.253, 14.806], [1.243, 0.661, 19.898], [2.22, 5.831, 21.828], [10.297, 2.08, 19.318], [10.193, 2.336, 21.621], [2.902, 10.111, 15.521], [2.221, 9.332, 21.831], [7.17, 2.361, 19.427], [4.733, 6.167, 19.537], [5.503, 9.212, 14.613], [7.919, 5.523, 19.053], [3.181, 2.178, 14.771], [3.686, 9.33, 23.228], [6.351, 0.588, 22.126], [7.466, 2.339, 21.829], [4.938, 5.837, 21.644], [6.351, 7.585, 22.126], [3.849, 7.981, 19.296], [4.981, 0.584, 23.601], [1.632, 8.871, 17.391], [7.796, 4.088, 23.645], [5.422, 9.374, 19.405], [6.283, 4.253, 20.005], [8.682, 1.096, 19.405], [7.463, 9.337, 21.831], [9.579, 6.58, 19.039], [3.686, 2.33, 23.228], [8.943, 2.336, 23.209], [10.235, 7.586, 23.576], [7.795, 0.588, 23.644], [10.192, 5.835, 21.621], [3.685, 5.831, 23.226], [4.938, 9.336, 21.645], [1.358, 7.602, 20.003], [6.954, 9.423, 15.925], [2.538, 7.58, 23.644], [5.313, 4.131, 15.632], [2.538, 4.081, 23.644], [4.982, 7.582, 23.601], [1.106, 0.581, 22.109], [5.947, 5.923, 17.956], [0.983, 5.754, 19.282], [1.106, 4.081, 22.106], [6.154, 0.678, 20.016], [2.538, 0.58, 23.649], [4.523, 0.451, 14.49], [8.943, 5.835, 23.208], [6.762, 2.616, 15.686], [3.136, 5.091, 19.205], [10.236, 4.082, 23.577], [6.339, 7.511, 20.037], [10.234, 0.585, 23.577], [4.982, 4.084, 23.602], [9.21, 3.453, 12.943], [4.939, 2.338, 21.645], [1.194, 7.839, 15.006], [5.992, 0.793, 15.885], [6.59, 5.747, 16.062], [3.743, 0.031, 18.973], [2.221, 2.329, 21.83], [4.179, 3.668, 13.918], [1.106, 7.582, 22.106], [8.942, 9.335, 23.209], [2.182, 9.326, 19.281], [7.465, 5.836, 21.829], [8.812, 3.711, 19.262], [0.068, 1.33, 17.4], [7.796, 7.585, 23.643], [6.351, 4.086, 22.127], [10.191, 9.335, 21.621], [1.015, 3.788, 19.934], [7.604, 7.506, 15.433], [6.317, 9.076, 17.692], [0.692, 2.14, 13.02], [7.534, 0.266, 12.734], [5.7, 2.343, 13.721], [6.526, 2.74, 17.649], [3.27, 2.634, 19.329], [7.529, 2.428, 11.658], [1.043, 6.274, 13.552], [1.796, 4.414, 16.205], [1.949, 1.318, 16.209], [3.62, 7.582, 15.906], [7.442, 6.815, 13.237], [9.85, 7.33, 16.6], [2.375, 2.859, 17.359], [4.176, 10.38, 12.638], [8.308, 5.544, 17.12], [5.541, 6.374, 14.38], [7.818, 4.412, 14.885], [0.424, 0.885, 14.956]]}, "structure_after_r2SCAN": {"cell_angstrom": [10.5, 10.5, 29.0], "elements": "O Si Si Si O O O Si O O O O O O O Si O O Si Si O O Si O O Si O O Si O Si O Si O Si O O O Si O O O O O Si Si O O O Si O O O O Si O O Si O O O O O Si O Si O Si Si Si O O O O Hf O O O Hf Hf O Hf O Hf Hf O O Hf O O O O Hf O O O O Hf Hf O O O Hf O O Hf O O O O Hf O Hf Hf O O Hf Hf Hf O O O O O O O O O Hf O O Hf Hf Hf Hf O O O O Hf O O O O La O O O La La Mg Mg Mg O Mg La O O O O O O", "tags": "000101011001010100111011011100010111100000010000100101010111101011000101121212111112222212121112122222221121222112121211212212111121221211222111111111111111111111", "positions_angstrom": [[7.743, 0.365, 5.685], [9.655, 6.299, 8.304], [7.18, 1.645, 6.56], [9.778, 8.361, 10.427], [1.966, 5.513, 5.887], [2.736, 3.968, 9.825], [10.245, 7.582, 7.519], [2.104, 9.22, 10.456], [1.423, 0.151, 10.977], [6.762, 8.245, 5.49], [7.498, 1.3, 8.138], [9.863, 9.757, 9.599], [8.402, 5.485, 7.653], [5.932, 8.567, 11.762], [0.429, 5.288, 8.225], [9.792, 0.866, 15.402], [3.124, 0.401, 6.911], [3.268, 7.054, 7.649], [2.378, 8.89, 15.648], [2.824, 4.564, 11.329], [6.231, 3.813, 10.268], [9.973, 4.476, 5.933], [5.75, 5.251, 10.854], [6.933, 5.795, 11.745], [5.882, 6.712, 7.478], [3.862, 6.863, 14.491], [8.598, 8.499, 11.594], [7.211, 10.338, 10.266], [1.796, 0.036, 7.781], [5.55, 1.588, 6.36], [4.544, 6.226, 8.236], [1.112, 5.992, 16.936], [3.195, 3.532, 8.328], [9.316, 6.964, 9.739], [9.573, 4.638, 13.795], [9.023, 9.94, 15.608], [9.849, 6.231, 13.49], [1.057, 1.199, 8.676], [6.973, 10.341, 8.687], [4.412, 6.795, 5.351], [4.245, 4.676, 7.854], [9.366, 8.758, 5.499], [4.045, 2.17, 8.436], [1.773, 5.652, 11.68], [7.913, 9.271, 6.08], [8.308, 4.665, 6.256], [7.144, 5.593, 5.452], [2.264, 9.379, 8.827], [4.408, 4.942, 11.846], [2.872, 6.86, 6.072], [5.365, 10.351, 8.329], [4.977, 6.255, 9.79], [7.734, 9.245, 7.728], [3.484, 8.689, 10.986], [6.051, 6.814, 5.866], [9.801, 1.692, 10.741], [7.751, 3.126, 6.23], [7.234, 9.51, 11.685], [2.988, 5.46, 14.558], [3.456, 7.748, 13.166], [8.769, 1.864, 14.613], [1.903, 3.441, 7.316], [0.818, 8.208, 10.987], [0.908, 4.65, 6.793], [2.759, 3.304, 12.376], [4.407, 8.94, 12.406], [0.64, 10.018, 6.81], [0.274, 8.526, 6.319], [4.538, 0.976, 7.478], [0.196, 0.65, 9.961], [1.712, 7.989, 5.681], [0.337, 3.991, 14.582], [1.664, 0.93, 19.374], [2.62, 6.037, 21.307], [10.764, 2.407, 18.642], [10.594, 2.542, 21.1], [3.024, 10.352, 15.308], [2.621, 9.538, 21.31], [7.692, 2.492, 18.99], [4.97, 6.377, 19.049], [5.26, 9.28, 14.088], [8.145, 5.75, 18.595], [3.316, 2.417, 14.703], [4.087, 9.536, 22.707], [6.751, 0.793, 21.605], [7.866, 2.544, 21.308], [5.339, 6.042, 21.123], [6.751, 7.791, 21.606], [4.193, 8.204, 18.864], [5.382, 0.79, 23.08], [1.665, 9.173, 17.102], [8.197, 4.293, 23.124], [5.815, 9.548, 18.782], [6.706, 4.377, 19.499], [9.226, 1.327, 19.072], [7.864, 9.543, 21.31], [9.758, 6.89, 18.644], [4.087, 2.536, 22.707], [9.344, 2.541, 22.688], [10.636, 7.792, 23.055], [8.196, 0.794, 23.123], [10.592, 6.04, 21.1], [4.086, 6.036, 22.705], [5.338, 9.542, 21.124], [1.723, 7.775, 19.502], [6.994, 9.499, 15.133], [2.939, 7.786, 23.123], [5.594, 4.122, 15.43], [2.939, 4.286, 23.123], [5.382, 7.788, 23.08], [1.507, 0.786, 21.588], [6.167, 6.05, 17.489], [1.086, 5.993, 18.87], [1.507, 4.286, 21.585], [6.593, 0.823, 19.463], [2.938, 0.786, 23.128], [4.506, 0.757, 14.175], [9.344, 6.04, 22.688], [7.025, 2.647, 15.227], [3.507, 5.175, 18.659], [10.637, 4.288, 23.056], [6.727, 7.67, 19.482], [10.634, 0.791, 23.056], [5.382, 4.29, 23.081], [9.405, 3.749, 12.429], [5.34, 2.543, 21.124], [1.247, 8.217, 14.684], [6.111, 0.871, 15.393], [6.777, 5.84, 15.61], [4.12, 0.21, 18.428], [2.622, 2.535, 21.309], [4.303, 3.937, 13.816], [1.506, 7.787, 21.585], [9.343, 9.541, 22.688], [2.537, 9.562, 18.896], [7.866, 6.042, 21.308], [9.252, 3.989, 18.712], [-0.031, 1.488, 16.744], [8.197, 7.791, 23.122], [6.751, 4.292, 21.606], [10.592, 9.541, 21.1], [1.382, 4.05, 19.507], [7.656, 7.581, 14.724], [6.491, 9.121, 16.976], [0.751, 2.245, 12.718], [7.444, 0.031, 12.875], [5.735, 2.509, 13.349], [7.206, 2.702, 17.128], [3.586, 2.794, 18.906], [7.578, 2.566, 11.53], [1.262, 6.982, 12.96], [1.724, 4.483, 15.906], [1.908, 1.458, 15.883], [3.57, 7.767, 15.808], [8.026, 6.845, 12.85], [9.972, 7.616, 16.226], [2.085, 2.915, 17.201], [4.042, 10.561, 12.406], [8.526, 5.836, 16.657], [5.348, 6.347, 14.251], [8.03, 4.527, 14.457], [0.613, 0.78, 14.448]]}, "run_times": ["melt and quench of 2 cells with the learned potential PET-MAD, 64 runs (162 atoms): 2,331 to 4,431 s each on 4 vCPUs (AMD EPYC, Intel Xeon).", "r²SCAN relaxation, 128 runs (162 atoms): 132 to 919 s each on 16 vCPUs (AMD EPYC, Intel Xeon).", "HSE06 single point, 4 runs (162 atoms): 407 to 680 s each on 16 vCPUs (AMD EPYC, Intel Xeon)."]}